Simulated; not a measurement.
{"property": "core-level binding energies and their shifts (XPS)", "surface": "amorphous Al₂O₃ with 7.2 OH per nm²", "species": "H2O (water), adsorbed whole. Its O is bonded to 1 Al of the surface. It donates 1 hydrogen bond.", "structure_from": "r²SCAN+rVV10 in our DFT code relaxed it, after a search with a learned potential. It's the lowest structure found in which the adsorbate stays whole, and its reactions, which may lead lower, weren't searched for. In that functional it lies at -0.96 eV from the clean slab and the free adsorbate.", "series": ["Core levels after adsorption of the hydrides of C, N, O and F on amorphous Al₂O₃ with 7.2 OH per nm², changing the element", "Core levels after adsorption of the hydrides of group 16 on amorphous Al₂O₃ with 7.2 OH per nm², changing the element", "Core levels after adsorption of water and the alcohols, ROH, on amorphous Al₂O₃ with 7.2 OH per nm², changing the group R", "Core levels after adsorption of OHx on amorphous Al₂O₃ with 7.2 OH per nm², changing the number of H", "Core levels after adsorption of oxidants on amorphous Al₂O₃ with 7.2 OH per nm², changing the oxidant", "Core levels after adsorption of H2O on hydroxylated amorphous oxides, changing the oxide", "Core levels after adsorption of H2O on hydroxylated Al₂O₃, changing its form and face", "Core levels after adsorption of H2O on amorphous Al₂O₃, changing how the surface is ended"], "slab": "The slab was cut from a glass that the learned potential PET-MAD-S 1.6 quenched from the melt, and that r²SCAN+rVV10 relaxed to zero stress. Its lower part is held, and carries three split water molecules. That potential placed the water, and annealed the slab, and r²SCAN+rVV10 then chose among several forms. Here its cell has 36 Al, 62 O and 16 H in all, on 1.11 nm², which makes 0.90 of the added species per nm². This is one patch of 1.1 nm² of one glass, whose sites differ from each other and from other patches'. The clean face is metastable, as a rearranged form of a slab of 111 atoms lies about 1.0 eV lower in r²SCAN+rVV10.", "definition": "A binding energy is the energy that takes one electron out of that atom's core shell, with the other electrons relaxed and the nuclei held, as in the main line of an X-ray photoelectron spectrum (XPS). It counts from the clean face's vacuum level, with the substrate's own lines held where they are on the clean face, as spectra are aligned in practice. A measured spectrum counts from the sample's Fermi level, and so lies several eV lower, so it's the distances between the lines here, the substrate's included, that compare with one. A shift is this line less the other, so that a positive one is a higher binding energy. Its initial-state part is the change in the depth of the shell's Kohn–Sham level without a hole, and its final-state part is the rest, which is negative where the hole is better screened. Satellites, multiplets and vibrations are left out.", "method": "Plane-wave PAW DFT in VASP 6.6.1, in r²SCAN, HSE06 and PBEsol, all on that one structure, with a cutoff of 450 eV, real-space projectors, Gaussian smearing of 0.05 eV, the Γ point, and the Coulomb kernel cut off across the vacuum. The PAW files are Al_GW, O and H. Each energy is the difference of two self-consistent total energies, with and without the hole (ΔSCF). The hole is spherical and has no spin, and the rest of the core is frozen. The runs have no spin. The electron leaves the slab. Our own classical correction turns the thin slab, with a hole in every cell, into a thick solid with one hole. It treats the hole as a charge in a layered dielectric (after Komsa and Pasquarello, Phys. Rev. Lett. 110, 095505, 2013), whose permittivity is the slab's own answer to a field in r²SCAN. With a hole the bands' fillings are held, with few or no empty bands, so VASP's warnings of too few bands and of their order are expected. The energy is minimised until a step gains under 3 meV, or for at most 16 steps (twice, if those still gain over 30), in PBEsol from the ground state's orbitals, and then in each other functional from the last one's. That aims at the state which grows out of the ground state, though where the hole pulls an empty level down, electrons can drift into it. Charges are Bader's, from critic2, and count the hole's own. They're only a rough guide to a shift, since a hole makes its atom's basin swell, and the border between two atoms of one element moves easily. So a species' gain of Bader electrons overstates what the hole draws from the slab, most of all where its atom is bonded to the surface. A bond here is a distance within about 0.4 Å of the sum of two covalent radii.", "scale": "The calculation gives only differences, so each functional is made to match one measured line of each element, which no shift depends on: O 1s at 539.9 eV in H2O gas (as given by Ozaki et al., 2016); Al 2p3/2 at 72.7 eV from the Fermi level in aluminium (as given by Preobrajenski et al., 2021), with HSE06 made to match r²SCAN on AlCl3 gas instead. ", "known_errors": "Our lab check was on OH, water and small molecules on oxides, half of them on TiO₂. r²SCAN missed 14 measured shifts between two lines of one element in one sample by 0.30 eV on average, or 11% of their mean size (HSE06 by 0.31 eV and PBEsol by 0.29 eV), and by 1.1 at most, and had the right sign in 14 of the 14 of 0.2 eV or more. It missed 4 distances between lines of unlike elements by 0.34 eV on average, or 0.16% (HSE06 by 0.26 eV and PBEsol by 0.53 eV), and by 0.5 at most. That met our own marks. The scale of Al is set in a metallic crystal, and carries over to other materials less well. On such scales r²SCAN's binding energies of gases were off from measurements by -0.1 to +0.1 eV for Sn, -1.2 to -0.3 eV for Ti, -1.1 to -0.3 eV for Cr, +0.3 to +0.4 eV for Fe and +0.2 to +0.9 eV for Co (at most 0.3%), and no other element was tested. A distance between such a line and another element's has that error too, and shifts between like compounds should be surer. On the molecules by which we chose the PAW files, r²SCAN's shifts differed on average from those of all-electron PySCF, whose whole core relaxes, by 0.03 eV for O (2%; 8 molecules; 0.05 eV in the final-state part alone) and 0.15 eV for Al (6%; 6 molecules; 0.09 eV in the final-state part alone). In tests on a few insulators and semiconductors, a line moved by 0.03 eV on average and 0.16 at most with the holes twice as far apart, at the same coverage (21 holes, in PBEsol); by 0.03 eV on average and 0.10 at most with a thicker slab (9 holes, in PBEsol); by 0.01 eV on average and 0.08 at most with a finer k-mesh (15 holes, in PBEsol); by 0.03 eV on average and 0.13 at most with a cutoff of 600 eV and exact projectors (9 holes, in r²SCAN). Between our thin slabs of one compound, the distance of the substrate's own lines from each other varies by up to about 0.4 eV (0.7 in SrTiO₃). No shift of a surface species from a free molecule was checked against measurements, and such a one also has the error of the face's vacuum level. The lines are for this coverage, and include the field of the species in the other cells. In three PBEsol tests outside metals, a quarter of the coverage moved a line by 0.14 to 0.37 eV, or 14 to 27% of the species' change to the vacuum level. A line also depends on its structure: bonds 0.02 Å shorter moved one molecule's Hf 4f by 0.22 eV.", "substrate": {"about": "Its own lines are of a hole on one atom near the clean slab's middle, which is only 5 Å under its outermost atoms, moved by their initial-state shifts to the mean of that element's atoms there.", "binding_energy_eV": {"Al 2p3/2": {"r²SCAN": 79.2, "HSE06": 79.16, "PBEsol": 78.93}, "O 1s": {"r²SCAN": 536.03, "HSE06": 535.99, "PBEsol": 536.04}}, "standard_deviation_of_those_atoms'_levels_in_r²SCAN_eV": {"Al": 0.38, "O": 0.44}, "electronic_permittivity_in_the_slab's_middle_in_r²SCAN": 2.8, "change_of_the_vacuum_level_from_the_clean_face's_in_r²SCAN_eV": -0.51}, "lines": [{"line": "O 1s", "atom": "O1", "which_is": "O in H2O, bonded to 2 H, and to Al of the surface", "atoms_like_it_with_itself": 1, "bond_lengths_ang": {"H": [0.97, 1.0], "surface Al": [2.18]}, "hydrogen_bonds": ["donated to O, 1.67 Å from the H"], "height_over_the_clean_face's_outermost_heavy_atom_ang": -1.5, "binding_energy_eV": {"r²SCAN": 538.23, "HSE06": 538.2, "PBEsol": 538.08}, "shifts": [{"from": "the substrate's own line", "eV": {"r²SCAN": 2.2, "HSE06": 2.21, "PBEsol": 2.04}, "initial-state_part_in_r²SCAN_eV": 1.13, "final-state_part_in_r²SCAN_eV": 1.07}, {"from": "free H2O's O bonded to 2 H", "eV": {"r²SCAN": -1.67, "HSE06": -1.7, "PBEsol": -1.82}, "initial-state_part_in_r²SCAN_eV": 0.44, "final-state_part_in_r²SCAN_eV": -2.11}], "in_r²SCAN": {"bader_charge_without_and_with_the_hole_e": [-1.36, null], "species'_gain_of_bader_electrons_with_the_hole": 0.19, "correction_for_the_hole's_images_already_included_eV": 2.74}}, {"line": "Al 2p3/2", "atom": "Al2", "which_is": "surface Al bonded to 5 O, and to O of the species", "atoms_like_it_with_itself": 1, "bond_lengths_ang": {"O": [1.78, 1.83, 1.88, 1.94, 1.96], "species O": [2.18]}, "height_over_the_clean_face's_outermost_heavy_atom_ang": -3.4, "binding_energy_eV": {"r²SCAN": 79.28, "HSE06": 79.24, "PBEsol": 79.0}, "shifts": [{"from": "the substrate's own line", "eV": {"r²SCAN": 0.09, "HSE06": 0.09, "PBEsol": 0.07}, "initial-state_part_in_r²SCAN_eV": -0.04, "final-state_part_in_r²SCAN_eV": 0.13}], "in_r²SCAN": {"bader_charge_without_and_with_the_hole_e": [2.52, 2.99], "correction_for_the_hole's_images_already_included_eV": 2.55}}], "agreement_of_the_functionals": {"shifts_whose_sign_they_agree_on": 2, "shifts_whose_sign_they_disagree_on": 0, "other_shifts_within_0.1_eV_of_zero_in_one_or_more": 1, "their_mean_span": "0.11 eV, or 9% of the shifts' mean size"}, "clean_face's_top_atoms'_binding_energies_in_r²SCAN_eV": ["O bonded to H and 2 Al, 1.3 Å deep: 537.32", "O bonded to H and 2 Al, 2.4 Å deep: 537.54", "Al bonded to 5 O, 1.4 Å deep: 79.40", "Al bonded to 5 O, 3.2 Å deep: 79.84", "O bonded to H and Al, 0.0 Å deep: 536.31", "O bonded to H and Al, 0.5 Å deep: 537.19", "O bonded to H and 3 Al, 2.9 Å deep: 537.35", "Al bonded to 6 O, 2.8 Å deep: 79.67", "O bonded to 3 Al, 2.8 Å deep: 535.97", "O bonded to 3 Al, 2.8 Å deep: 536.76", "Al bonded to 4 O, 3.0 Å deep: 79.31", "O bonded to 2 Al, 2.5 Å deep: 535.84"], "structure": {"about": "In Å, with z along the outward normal. The atoms with lines are numbered, and the rest of the species and the slab's nearest atoms follow.", "cell_ang": [[10.363, 0.0, 0.0], [-0.074, 10.699, 0.0], [0.0, 0.0, 22.0]], "atoms": ["O1 0.00 0.00 0.00", "Al2 -1.03 0.13 -1.91", "H 0.21 -0.88 0.33", "H -0.54 0.46 0.70", "O -1.75 1.37 1.40", "O -0.54 -1.55 -2.23", "O -1.27 1.88 -1.44", "O -2.58 -0.12 -0.87", "O -2.11 0.26 -3.52", "O 0.80 0.40 -2.55", "H -1.43 2.19 1.78", "H -0.36 2.23 -1.11", "O 1.34 -2.88 0.86", "H 2.44 -1.64 0.04", "Al -2.83 1.46 0.03", "H -0.73 -3.29 0.20", "O 2.45 -1.76 -0.92", "Al 1.10 -1.33 -3.12", "Al -1.73 -2.60 -2.88", "Al 1.34 -3.37 -0.88", "H 1.17 -3.53 1.54", "O 1.10 2.72 -0.98", "O -0.52 -3.73 -0.63", "Al 1.95 1.55 -1.94", "Al -1.31 -0.46 -5.04", "Al -3.83 0.77 -3.68", "Al -2.27 3.30 -1.99", "O 0.47 -1.11 -4.82"]}, "run_times": ["the ground state of a slab in VASP, in PBEsol and then r²SCAN and then HSE06, with its answer to a field (114 atoms): 851 s on 16 vCPUs (AMD EPYC).", "a core hole of a slab in VASP, in PBEsol and then r²SCAN and then HSE06, 2 runs (114 atoms): 425 to 669 s each on 16 vCPUs (AMD EPYC, Intel Xeon)."]}